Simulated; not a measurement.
{"formula": "BaIr2In9", "space_group": "P6/mmm", "property": "vacancy", "of": {"defect": "In vacancy", "site": ["In", "6m", 0.2075, 0.415, 0.5], "charge": 0}, "method": {"name": "r²SCAN supercell, relaxed in a fixed cell", "program": "dft", "known_error": "In 25 pure metals the vacancy's energy was 0.3 eV from the measured one on average and up to 1.1 eV off; no alloy or metallic compound was checked, and of magnetic compounds only two oxides, whose O vacancies were 0.3 and 0.9 eV too high."}, "notes": ["It is in a supercell of 48 atoms that repeats every 9.9 Å.", "In the compound the chemical potential of In is at most its element's, and wherever it is lower, the vacancy costs less by as much.", "An element's sites are numbered in the order in which the structure lists them.", "The values leave out spin–orbit coupling."], "caution": "Some of these results are doubtful; see the notes after them.", "values": {"formation_energy_with_its_atom_put_in_its_element_eV": 0.99, "the_same_with_no_atom_moved_eV": 1.59, "element_as": "tetragonal In (space group I4/mmm)", "change_of_net_moment_muB": 0.0}, "structure": {"cell": {"a": 8.92, "c": 4.33}, "sites": [["Ba", "1a", 0, 0, 0], ["Ir", "2c", "1/3", "2/3", 0], ["In", "3f", 0.5, 0, 0], ["In", "6m", 0.2075, 0.415, 0.5]], "relaxed_in": "r²SCAN", "starting_structure": "a measured one from the Crystallography Open Database"}, "ground_state": {"method": "r²SCAN", "program": "dft", "energy_above_hull_meV_per_atom": 0, "magnetic_order": "none"}, "notes_on_the_results": {"notes": ["Of the sites that DFT relaxed, the cheapest is In2. The energy with no atom moved is rough, since it adds the gain by relaxing as found on the relaxation's coarser k-points.", "Relaxing moves the nearest atoms: 2 Ir by 0.14 Å outwards; 8 In by between 0.38 Å inwards and 0.04 Å outwards.", "The defect shifts the Fermi level of so small a cell, so the energy can lie 0.5 eV above a lone defect's.", "The final run's finer k-points lowered the vacancy's energy by 0.11 eV, which is included. A learned potential (PET-OMat) gave DFT its first guesses. It finds the crystal itself ready to distort, which may be its own error, so it didn't look for other minima, and one may be lower. From the undistorted crystal, DFT reached the same energy. Also relaxed: In1, 0.17 eV higher (its largest move is In's 0.27 Å)."]}, "run_times": {"this_property": ["The learned potential PET-OMat, relaxations of a supercell with a vacancy (47 atoms, 2 defect positions): 72 s on 16 vCPUs (AMD EPYC).", "r²SCAN relaxation in a fixed cell, 4 runs (18 k-points): from 68 s to 3.1 min (both of those: 47 atoms, 5 steps) on 16 vCPUs (Intel Xeon), summing to 7.7 min.", "r²SCAN single point, 10 runs (47 atoms): from 17 s (18 k-points) to 7.8 min (128 k-points) on 16 vCPUs, summing to 20 min.", "r²SCAN single point, 2 runs (12 atoms): 24 s (72 k-points) and 90 s (512 k-points) on 4 vCPUs (Intel Xeon).", "Together these used 7.7 vCPU-hours.", "Its runs, timed or not, include those on the perfect crystal, but not any shared ones behind its element's energy."]}}